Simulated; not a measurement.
{"material": "amorphous Hf₀.₆Si₀.₄O₁.₂₂N₀.₅₂ on 4H-SiC", "family": "amorphous insulators on GaN and silicon carbide", "design": {"channel": "4H-SiC", "host": "Hf", "guest": "Si", "share": 0.4, "nitrogen": 0.3}, "what": "one periodic stack of amorphous Hf₀.₆Si₀.₄O₁.₂₂N₀.₅₂ and 4H-SiC(0001), with two interfaces", "formula": "Hf24C120H24N24O56Si136", "method": "Quenched from the melt with the learned potential PET-MAD, and partly relaxed in r²SCAN with the channel's inner planes held. The barriers use this stack's line-up, HSE06 edges for the channel, and dielectric-dependent PBE0 edges for the vibrating glass. The channel is two mirrored halves, whose backs are capped with hydrogen and face each other across a gap.", "check_against_measurements": {"summary": "Barriers for holes were compared with 18 photoemission values from three groups, mostly of simple oxides on GaN. A change of insulator within one group's values was 0.63 eV off, against 1.03 eV for predicting no change, but among the metal oxides alone it was hardly better than predicting no change. Barriers for electrons failed the same check (1.6 eV off, no better than no change), and oxynitrides, the interface's own dipole and the other properties are unchecked.", "properties": {"barrier for holes": {"bar": "missed, with an error in a change of 0.63 eV, where 0.5 was allowed and predicting no change gives 1.03", "least_change_taken_as_resolved": "0.65 eV"}}, "failed": {"barrier for electrons": "an error in a change of 1.63 eV, against a bar of 0.50 and 1.60 for predicting no change"}}, "known_limit": "Against 12 measured cases on GaN and SiC, ten of this method's conduction edges were within about 0.8 eV, as often high as low. MgO's was about 3 eV too low, and that of an oxide of Al and Ti 1.5 eV too high. So a change in the barrier for electrons between insulators was no better than predicting none.", "caveats": ["By our own rule, a cell is partly crystallised if its cations' strongest Bragg peak is over half a perfect crystal's. Glassy ones have 0.15 to 0.4 of it, and some lie between.", "The hybrid's gaps of these glasses can miss those of real films by about 2 eV either way. Silica's is 9.9 eV against a measured 8.9 (Afanas'ev and Stesmans, 2000), and MgO's barriers on GaN are 2.3 eV for holes and 0.1 for electrons, against a measured 1.2 and 2.8 (Supardan and colleagues, 2019)."], "against_photoemission": "This very pair wasn't compared. In the check's HfO₂ on 4H-SiC, the insulator's conduction edge over the channel's valence edge is 0.23 eV above one group's measured value, and the barrier for holes is 0.57 eV above one group's measured value. Nitrogen moves the valence edge, and this design may miss by another amount.", "quench_ps": 13.8, "partly_crystallised": false, "strongest_bragg_peak_of_the_cations": 0.363, "barriers_ev": {"electrons": 1.01, "holes": 1.01}, "r2scan_gap_at_one_k_point_ev": 2.666, "largest_force_left_ev_angstrom": 0.137, "structure_from_learned_potential": {"lattice_angstrom": [[9.228, 5.328, 0.0], [-9.228, 5.328, 0.0], [0.0, 0.0, 45.461]], "sites_fractional": [["Si", 0.0058, 0.5016, 0.6055], ["Si", 0.167, 0.8377, 0.6039], ["Si", 0.9977, 0.0012, 0.6029], ["Si", 0.1632, 0.33, 0.6022], ["Si", 0.3322, 0.6682, 0.602], ["Si", 0.3251, 0.1656, 0.6023], ["Si", 0.5056, 0.5044, 0.6049], ["Si", 0.6627, 0.8351, 0.6042], ["Si", 0.499, 0.0029, 0.6004], ["Si", 0.6722, 0.3398, 0.6027], ["Si", 0.8395, 0.6751, 0.6029], ["Si", 0.8317, 0.1656, 0.604], ["C", 0.167, 0.6701, 0.5897], ["C", 0.3322, 0.0026, 0.5888], ["C", 0.1632, 0.1667, 0.5877], ["C", 0.3342, 0.5004, 0.5905], ["C", 0.4995, 0.8352, 0.5883], ["C", 0.4992, 0.334, 0.5905], ["C", 0.6681, 0.671, 0.5898], ["C", 0.8297, 0.999, 0.5894], ["C", 0.6676, 0.1705, 0.5894], ["C", 0.8387, 0.5052, 0.5899], ["C", 0.0034, 0.8377, 0.5887], ["C", 0.9985, 0.3337, 0.5895], ["Si", 0.1661, 0.6672, 0.5479], ["Si", 0.3325, 0.0001, 0.5472], ["Si", 0.1657, 0.1664, 0.5469], ["Si", 0.3337, 0.4999, 0.548], ["Si", 0.5003, 0.8334, 0.547], ["Si", 0.4998, 0.3337, 0.548], ["Si", 0.6669, 0.6677, 0.5479], ["Si", 0.8325, 0.9994, 0.5478], ["Si", 0.6672, 0.1677, 0.5475], ["Si", 0.8348, 0.5012, 0.548], ["Si", 0.0007, 0.834, 0.5474], ["Si", 0.9994, 0.3333, 0.5479], ["C", 0.1667, 0.5, 0.5337], ["C", 0.3333, 0.8333, 0.5337], ["C", 0.1667, 1.0, 0.5337], ["C", 0.3333, 0.3333, 0.5337], ["C", 0.5, 0.6667, 0.5337], ["C", 0.5, 0.1667, 0.5337], ["C", 0.6667, 0.5, 0.5337], ["C", 0.8333, 0.8333, 0.5337], ["C", 0.6667, 1.0, 0.5337], ["C", 0.8333, 0.3333, 0.5337], ["C", 0.0, 0.6667, 0.5337], ["C", 0.0, 0.1667, 0.5337], ["Si", 0.1667, 0.5, 0.492], ["Si", 0.3333, 0.8333, 0.492], ["Si", 0.1667, 1.0, 0.492], ["Si", 0.3333, 0.3333, 0.492], ["Si", 0.5, 0.6667, 0.492], ["Si", 0.5, 0.1667, 0.492], ["Si", 0.6667, 0.5, 0.492], ["Si", 0.8333, 0.8333, 0.492], ["Si", 0.6667, 1.0, 0.492], ["Si", 0.8333, 0.3333, 0.492], ["Si", 0.0, 0.6667, 0.492], ["Si", 0.0, 0.1667, 0.492], ["C", 0.1667, 0.6667, 0.4782], ["C", 0.3333, 0.0, 0.4782], ["C", 0.1667, 0.1667, 0.4782], ["C", 0.3333, 0.5, 0.4782], ["C", 0.5, 0.8333, 0.4782], ["C", 0.5, 0.3333, 0.4782], ["C", 0.6667, 0.6667, 0.4782], ["C", 0.8333, 0.0, 0.4782], ["C", 0.6667, 0.1667, 0.4782], ["C", 0.8333, 0.5, 0.4782], ["C", 0.0, 0.8333, 0.4782], ["C", 0.0, 0.3333, 0.4782], ["Si", 0.1667, 0.6667, 0.4366], ["Si", 0.3333, 0.0, 0.4366], ["Si", 0.1667, 0.1667, 0.4366], ["Si", 0.3333, 0.5, 0.4366], ["Si", 0.5, 0.8333, 0.4366], ["Si", 0.5, 0.3333, 0.4366], ["Si", 0.6667, 0.6667, 0.4366], ["Si", 0.8333, 0.0, 0.4366], ["Si", 0.6667, 0.1667, 0.4366], ["Si", 0.8333, 0.5, 0.4366], ["Si", 0.0, 0.8333, 0.4366], ["Si", 0.0, 0.3333, 0.4366], ["C", 1.0, 0.5, 0.4229], ["C", 0.1667, 0.8333, 0.4229], ["C", 0.0, 0.0, 0.4229], ["C", 0.1667, 0.3333, 0.4229], ["C", 0.3333, 0.6667, 0.4229], ["C", 0.3333, 0.1667, 0.4229], ["C", 0.5, 0.5, 0.4229], ["C", 0.6667, 0.8333, 0.4229], ["C", 0.5, 1.0, 0.4229], ["C", 0.6667, 0.3333, 0.4229], ["C", 0.8333, 0.6667, 0.4229], ["C", 0.8333, 0.1667, 0.4229], ["Si", 1.0, 0.5, 0.3813], ["Si", 0.1667, 0.8333, 0.3813], ["Si", 0.0, 0.0, 0.3813], ["Si", 0.1667, 0.3333, 0.3813], ["Si", 0.3333, 0.6667, 0.3813], ["Si", 0.3333, 0.1667, 0.3813], ["Si", 0.5, 0.5, 0.3813], ["Si", 0.6667, 0.8333, 0.3813], ["Si", 0.5, 1.0, 0.3813], ["Si", 0.6667, 0.3333, 0.3813], ["Si", 0.8333, 0.6667, 0.3813], ["Si", 0.8333, 0.1667, 0.3813], ["C", 0.1667, 0.6667, 0.3674], ["C", 0.3333, 0.0, 0.3674], ["C", 0.1667, 0.1667, 0.3674], ["C", 0.3333, 0.5, 0.3674], ["C", 0.5, 0.8333, 0.3674], ["C", 0.5, 0.3333, 0.3674], ["C", 0.6667, 0.6667, 0.3674], ["C", 0.8333, 0.0, 0.3674], ["C", 0.6667, 0.1667, 0.3674], ["C", 0.8333, 0.5, 0.3674], ["C", 0.0, 0.8333, 0.3674], ["C", 0.0, 0.3333, 0.3674], ["H", 0.1667, 0.6667, 0.3439], ["H", 0.3333, 0.0, 0.3439], ["H", 0.1667, 0.1667, 0.3439], ["H", 0.3333, 0.5, 0.3439], ["H", 0.5, 0.8333, 0.3439], ["H", 0.5, 0.3333, 0.3439], ["H", 0.6667, 0.6667, 0.3439], ["H", 0.8333, 0.0, 0.3439], ["H", 0.6667, 0.1667, 0.3439], ["H", 0.8333, 0.5, 0.3439], ["H", 0.0, 0.8333, 0.3439], ["H", 0.0, 0.3333, 0.3439], ["Si", 0.9931, 0.4983, 0.0005], ["Si", 0.1653, 0.8376, 0.9994], ["Si", 0.0018, 0.0023, 0.0], ["Si", 0.1644, 0.3322, 0.9994], ["Si", 0.3243, 0.662, 0.0005], ["Si", 0.3353, 0.1677, 0.9991], ["Si", 0.4988, 0.5037, 0.0007], ["Si", 0.6672, 0.8328, 0.0031], ["Si", 0.492, 0.9946, 0.9997], ["Si", 0.6661, 0.3359, 0.0015], ["Si", 0.834, 0.6698, 0.0004], ["Si", 0.8255, 0.1612, 0.9975], ["C", 0.1616, 0.6672, 0.0132], ["C", 0.3311, 0.0003, 0.0141], ["C", 0.1683, 0.1684, 0.0132], ["C", 0.3286, 0.4986, 0.014], ["C", 0.4957, 0.8293, 0.0135], ["C", 0.4985, 0.3354, 0.0134], ["C", 0.667, 0.667, 0.0148], ["C", 0.8333, 0.0021, 0.0136], ["C", 0.6624, 0.1634, 0.0127], ["C", 0.8317, 0.5022, 0.0147], ["C", 0.0001, 0.8358, 0.014], ["C", 0.994, 0.3293, 0.0123], ["Si", 0.1657, 0.667, 0.0552], ["Si", 0.3328, 0.0002, 0.0554], ["Si", 0.1673, 0.167, 0.0551], ["Si", 0.3322, 0.4995, 0.0555], ["Si", 0.4988, 0.8325, 0.0555], ["Si", 0.4993, 0.3334, 0.0553], ["Si", 0.667, 0.6665, 0.056], ["Si", 0.8339, 0.0013, 0.0555], ["Si", 0.6662, 0.1658, 0.055], ["Si", 0.8333, 0.5008, 0.0558], ["Si", 0.0005, 0.834, 0.0554], ["Si", 0.9984, 0.3319, 0.0548], ["C", 0.1667, 0.5, 0.0691], ["C", 0.3333, 0.8333, 0.0691], ["C", 0.1667, 1.0, 0.0691], ["C", 0.3333, 0.3333, 0.0691], ["C", 0.5, 0.6667, 0.0691], ["C", 0.5, 0.1667, 0.0691], ["C", 0.6667, 0.5, 0.0691], ["C", 0.8333, 0.8333, 0.0691], ["C", 0.6667, 1.0, 0.0691], ["C", 0.8333, 0.3333, 0.0691], ["C", 0.0, 0.6667, 0.0691], ["C", 0.0, 0.1667, 0.0691], ["Si", 0.1667, 0.5, 0.1108], ["Si", 0.3333, 0.8333, 0.1108], ["Si", 0.1667, 1.0, 0.1108], ["Si", 0.3333, 0.3333, 0.1108], ["Si", 0.5, 0.6667, 0.1108], ["Si", 0.5, 0.1667, 0.1108], ["Si", 0.6667, 0.5, 0.1108], ["Si", 0.8333, 0.8333, 0.1108], ["Si", 0.6667, 1.0, 0.1108], ["Si", 0.8333, 0.3333, 0.1108], ["Si", 0.0, 0.6667, 0.1108], ["Si", 0.0, 0.1667, 0.1108], ["C", 0.1667, 0.6667, 0.1246], ["C", 0.3333, 0.0, 0.1246], ["C", 0.1667, 0.1667, 0.1246], ["C", 0.3333, 0.5, 0.1246], ["C", 0.5, 0.8333, 0.1246], ["C", 0.5, 0.3333, 0.1246], ["C", 0.6667, 0.6667, 0.1246], ["C", 0.8333, 0.0, 0.1246], ["C", 0.6667, 0.1667, 0.1246], ["C", 0.8333, 0.5, 0.1246], ["C", 0.0, 0.8333, 0.1246], ["C", 0.0, 0.3333, 0.1246], ["Si", 0.1667, 0.6667, 0.1662], ["Si", 0.3333, 0.0, 0.1662], ["Si", 0.1667, 0.1667, 0.1662], ["Si", 0.3333, 0.5, 0.1662], ["Si", 0.5, 0.8333, 0.1662], ["Si", 0.5, 0.3333, 0.1662], ["Si", 0.6667, 0.6667, 0.1662], ["Si", 0.8333, 0.0, 0.1662], ["Si", 0.6667, 0.1667, 0.1662], ["Si", 0.8333, 0.5, 0.1662], ["Si", 0.0, 0.8333, 0.1662], ["Si", 0.0, 0.3333, 0.1662], ["C", 1.0, 0.5, 0.1799], ["C", 0.1667, 0.8333, 0.1799], ["C", 0.0, 0.0, 0.1799], ["C", 0.1667, 0.3333, 0.1799], ["C", 0.3333, 0.6667, 0.1799], ["C", 0.3333, 0.1667, 0.1799], ["C", 0.5, 0.5, 0.1799], ["C", 0.6667, 0.8333, 0.1799], ["C", 0.5, 1.0, 0.1799], ["C", 0.6667, 0.3333, 0.1799], ["C", 0.8333, 0.6667, 0.1799], ["C", 0.8333, 0.1667, 0.1799], ["Si", 1.0, 0.5, 0.2215], ["Si", 0.1667, 0.8333, 0.2215], ["Si", 0.0, 0.0, 0.2215], ["Si", 0.1667, 0.3333, 0.2215], ["Si", 0.3333, 0.6667, 0.2215], ["Si", 0.3333, 0.1667, 0.2215], ["Si", 0.5, 0.5, 0.2215], ["Si", 0.6667, 0.8333, 0.2215], ["Si", 0.5, 1.0, 0.2215], ["Si", 0.6667, 0.3333, 0.2215], ["Si", 0.8333, 0.6667, 0.2215], ["Si", 0.8333, 0.1667, 0.2215], ["C", 0.1667, 0.6667, 0.2354], ["C", 0.3333, 0.0, 0.2354], ["C", 0.1667, 0.1667, 0.2354], ["C", 0.3333, 0.5, 0.2354], ["C", 0.5, 0.8333, 0.2354], ["C", 0.5, 0.3333, 0.2354], ["C", 0.6667, 0.6667, 0.2354], ["C", 0.8333, 0.0, 0.2354], ["C", 0.6667, 0.1667, 0.2354], ["C", 0.8333, 0.5, 0.2354], ["C", 0.0, 0.8333, 0.2354], ["C", 0.0, 0.3333, 0.2354], ["H", 0.1667, 0.6667, 0.259], ["H", 0.3333, 0.0, 0.259], ["H", 0.1667, 0.1667, 0.259], ["H", 0.3333, 0.5, 0.259], ["H", 0.5, 0.8333, 0.259], ["H", 0.5, 0.3333, 0.259], ["H", 0.6667, 0.6667, 0.259], ["H", 0.8333, 0.0, 0.259], ["H", 0.6667, 0.1667, 0.259], ["H", 0.8333, 0.5, 0.259], ["H", 0.0, 0.8333, 0.259], ["H", 0.0, 0.3333, 0.259], ["Si", 0.6348, 0.54, 0.7186], ["Hf", 0.5039, 0.9627, 0.7265], ["Hf", 0.0629, 0.3696, 0.8682], ["O", 0.3468, 0.161, 0.963], ["O", 0.0031, 0.0059, 0.9641], ["Hf", 0.9242, 0.8177, 0.7309], ["Si", 0.2697, 0.8937, 0.8563], ["O", 0.655, 0.5355, 0.8578], ["Hf", 0.809, 0.0192, 0.6729], ["N", 0.5373, 0.7488, 0.8599], ["O", 0.4437, 0.7128, 0.8016], ["O", 0.6805, 0.0516, 0.759], ["O", 0.5691, 0.162, 0.9196], ["O", 0.7766, 0.7899, 0.8294], ["Si", 0.8422, 0.0706, 0.7576], ["O", 0.6859, 0.4257, 0.9044], ["O", 0.1697, 0.8554, 0.6404], ["N", 0.6353, 0.8259, 0.6444], ["O", 0.1755, 0.1221, 0.8063], ["O", 0.9475, 0.4268, 0.6978], ["O", 0.4696, 0.9741, 0.9641], ["Si", 0.5765, 0.3895, 0.66], ["O", 0.9669, 0.2366, 0.7505], ["O", 0.8478, 0.9521, 0.7368], ["O", 0.4824, 0.2316, 0.6765], ["O", 0.4182, 0.9645, 0.7705], ["O", 0.9047, 0.2438, 0.8367], ["O", 0.1591, 0.3279, 0.9631], ["O", 0.3078, 0.65, 0.9637], ["O", 0.1546, 0.3075, 0.6381], ["O", 0.1129, 0.2254, 0.8931], ["Hf", 0.3576, 0.2347, 0.7139], ["Si", 0.9807, 0.8587, 0.6639], ["N", 0.3481, 0.0352, 0.7194], ["Si", 0.6987, 0.6775, 0.6609], ["N", 0.6671, 0.245, 0.8467], ["Si", 0.4104, 0.608, 0.8802], ["Hf", 0.6521, 0.4352, 0.7735], ["O", 0.9178, 0.056, 0.7896], ["Hf", 0.3708, 0.3007, 0.8195], ["O", 0.961, 0.0024, 0.8576], ["Si", 0.4911, 0.817, 0.8307], ["N", 0.0231, 0.5014, 0.6427], ["O", 0.2943, 0.1499, 0.6382], ["Hf", 0.0945, 0.4028, 0.6762], ["N", 0.1322, 0.9037, 0.8436], ["Hf", 0.1167, 0.2417, 0.7769], ["N", 0.3521, 0.9995, 0.8855], ["N", 0.6231, 0.9923, 0.8242], ["N", 0.3648, 0.2484, 0.8624], ["Hf", 0.1243, 0.5788, 0.9306], ["O", 0.1682, 0.8511, 0.9626], ["O", 0.3447, 0.6845, 0.6383], ["Hf", 0.3263, 0.0032, 0.6702], ["Hf", 0.8446, 0.4167, 0.8258], ["Hf", 0.7622, 0.8862, 0.8754], ["N", 0.4598, 0.2175, 0.7913], ["Hf", 0.5236, 0.2201, 0.8789], ["O", 0.4835, 0.9818, 0.6371], ["Hf", 0.7683, 0.3138, 0.9324], ["O", 0.5023, 0.5301, 0.9656], ["O", 0.0165, 0.5142, 0.8523], ["N", 0.6938, 0.5241, 0.6841], ["O", 0.0086, 0.7487, 0.6903], ["N", 0.8096, 0.1406, 0.9564], ["Hf", 0.9734, 0.8209, 0.9337], ["Hf", 0.9061, 0.546, 0.6724], ["Hf", 0.3506, 0.0191, 0.9358], ["O", 0.0468, 0.6955, 0.916], ["O", 0.9829, 0.4915, 0.9643], ["Si", 0.7351, 0.127, 0.8472], ["O", 0.7993, 0.7267, 0.9004], ["Si", 0.6867, 0.6158, 0.8259], ["O", 0.3626, 0.5186, 0.7557], ["O", 0.2698, 0.2945, 0.6828], ["N", 0.9883, 0.373, 0.9124], ["Si", 0.7324, 0.9671, 0.9407], ["O", 0.8169, 0.1487, 0.6391], ["N", 0.7628, 0.3307, 0.7857], ["O", 0.253, 0.5324, 0.7029], ["O", 0.4348, 0.764, 0.735], ["O", 0.3375, 0.8131, 0.8391], ["N", 0.5407, 0.5211, 0.8031], ["O", 0.6012, 0.8692, 0.9184], ["O", 0.8458, 0.6866, 0.9647], ["Si", 0.3899, 0.6053, 0.7243], ["N", 0.2531, 0.4003, 0.8046], ["Si", 0.4746, 0.832, 0.6528], ["O", 0.405, 0.8615, 0.6827], ["Hf", 0.2733, 0.0312, 0.7664], ["O", 0.3222, 0.6437, 0.9079], ["N", 0.8533, 0.7011, 0.6406], ["Hf", 0.1666, 0.0735, 0.875], ["O", 0.8024, 0.5747, 0.8112], ["O", 0.8667, 0.9782, 0.9197], ["N", 0.5413, 0.5143, 0.6426], ["O", 0.5295, 0.6067, 0.7088], ["O", 0.6703, 0.8352, 0.9661], ["Hf", 0.9933, 0.9208, 0.8115], ["Hf", 0.4835, 0.6672, 0.9391], ["O", 0.1492, 0.0054, 0.9171], ["Si", 0.1444, 0.1628, 0.6605], ["N", 0.8221, 0.8285, 0.6844], ["Hf", 0.0268, 0.1979, 0.9325], ["N", 0.5375, 0.376, 0.7346], ["O", 0.139, 0.0152, 0.6821], ["O", 0.6858, 0.3581, 0.6393], ["N", 0.5089, 0.5607, 0.9035], ["N", 0.0014, 0.0068, 0.6406], ["O", 0.012, 0.181, 0.6824], ["N", 0.0546, 0.8791, 0.7703], ["N", 0.7648, 0.628, 0.7445], ["O", 0.6838, 0.3477, 0.9661], ["Hf", 0.5934, 0.1243, 0.7927], ["O", 0.2229, 0.1845, 0.7488], ["Si", 0.3992, 0.5504, 0.791], ["Si", 0.6625, 0.5601, 0.8936], ["O", 0.6721, 0.0344, 0.6986], ["O", 0.2745, 0.4862, 0.8623], ["O", 0.7522, 0.0699, 0.8788]]}, "structure_after_r2scan": {"lattice_angstrom": [[9.228, 5.328, 0.0], [-9.228, 5.328, 0.0], [0.0, 0.0, 45.461]], "sites_fractional": [["Si", 0.0072, 0.499, 0.6054], ["Si", 0.1654, 0.8366, 0.6036], ["Si", 0.9985, 0.0005, 0.6024], ["Si", 0.1648, 0.3292, 0.6018], ["Si", 0.3329, 0.668, 0.6022], ["Si", 0.3265, 0.1652, 0.6021], ["Si", 0.5084, 0.5045, 0.605], ["Si", 0.6633, 0.8355, 0.6041], ["Si", 0.4984, 0.0017, 0.6001], ["Si", 0.6726, 0.3369, 0.6021], ["Si", 0.8405, 0.6719, 0.6024], ["Si", 0.8328, 0.1642, 0.6038], ["C", 0.1674, 0.6695, 0.5899], ["C", 0.3318, 0.0015, 0.5888], ["C", 0.1647, 0.1662, 0.5875], ["C", 0.3358, 0.5004, 0.5908], ["C", 0.4994, 0.8344, 0.5881], ["C", 0.5002, 0.3333, 0.5904], ["C", 0.6694, 0.6707, 0.5898], ["C", 0.8308, 0.9983, 0.5891], ["C", 0.6676, 0.1683, 0.5892], ["C", 0.8389, 0.5025, 0.5896], ["C", 0.003, 0.8365, 0.5882], ["C", 0.9997, 0.3319, 0.5893], ["Si", 0.1662, 0.6672, 0.548], ["Si", 0.3323, 0.9998, 0.5472], ["Si", 0.1658, 0.1662, 0.5469], ["Si", 0.3341, 0.5, 0.5481], ["Si", 0.5003, 0.8333, 0.547], ["Si", 0.4998, 0.3335, 0.548], ["Si", 0.6671, 0.6678, 0.548], ["Si", 0.8326, 0.9992, 0.5477], ["Si", 0.6673, 0.1672, 0.5474], ["Si", 0.8351, 0.5006, 0.5479], ["Si", 0.0006, 0.8338, 0.5473], ["Si", 0.9995, 0.3329, 0.5478], ["C", 0.1667, 0.5, 0.5337], ["C", 0.3333, 0.8333, 0.5337], ["C", 0.1667, 1.0, 0.5337], ["C", 0.3333, 0.3333, 0.5337], ["C", 0.5, 0.6667, 0.5337], ["C", 0.5, 0.1667, 0.5337], ["C", 0.6667, 0.5, 0.5337], ["C", 0.8333, 0.8333, 0.5337], ["C", 0.6667, 1.0, 0.5337], ["C", 0.8333, 0.3333, 0.5337], ["C", 0.0, 0.6667, 0.5337], ["C", 0.0, 0.1667, 0.5337], ["Si", 0.1667, 0.5, 0.492], ["Si", 0.3333, 0.8333, 0.492], ["Si", 0.1667, 1.0, 0.492], ["Si", 0.3333, 0.3333, 0.492], ["Si", 0.5, 0.6667, 0.492], ["Si", 0.5, 0.1667, 0.492], ["Si", 0.6667, 0.5, 0.492], ["Si", 0.8333, 0.8333, 0.492], ["Si", 0.6667, 1.0, 0.492], ["Si", 0.8333, 0.3333, 0.492], ["Si", 0.0, 0.6667, 0.492], ["Si", 0.0, 0.1667, 0.492], ["C", 0.1667, 0.6667, 0.4782], ["C", 0.3333, 0.0, 0.4782], ["C", 0.1667, 0.1667, 0.4782], ["C", 0.3333, 0.5, 0.4782], ["C", 0.5, 0.8333, 0.4782], ["C", 0.5, 0.3333, 0.4782], ["C", 0.6667, 0.6667, 0.4782], ["C", 0.8333, 0.0, 0.4782], ["C", 0.6667, 0.1667, 0.4782], ["C", 0.8333, 0.5, 0.4782], ["C", 0.0, 0.8333, 0.4782], ["C", 0.0, 0.3333, 0.4782], ["Si", 0.1667, 0.6667, 0.4366], ["Si", 0.3333, 0.0, 0.4366], ["Si", 0.1667, 0.1667, 0.4366], ["Si", 0.3333, 0.5, 0.4366], ["Si", 0.5, 0.8333, 0.4366], ["Si", 0.5, 0.3333, 0.4366], ["Si", 0.6667, 0.6667, 0.4366], ["Si", 0.8333, 0.0, 0.4366], ["Si", 0.6667, 0.1667, 0.4366], ["Si", 0.8333, 0.5, 0.4366], ["Si", 0.0, 0.8333, 0.4366], ["Si", 0.0, 0.3333, 0.4366], ["C", 1.0, 0.5, 0.4229], ["C", 0.1667, 0.8333, 0.4229], ["C", 0.0, 0.0, 0.4229], ["C", 0.1667, 0.3333, 0.4229], ["C", 0.3333, 0.6667, 0.4229], ["C", 0.3333, 0.1667, 0.4229], ["C", 0.5, 0.5, 0.4229], ["C", 0.6667, 0.8333, 0.4229], ["C", 0.5, 1.0, 0.4229], ["C", 0.6667, 0.3333, 0.4229], ["C", 0.8333, 0.6667, 0.4229], ["C", 0.8333, 0.1667, 0.4229], ["Si", 1.0, 0.5, 0.3813], ["Si", 0.1667, 0.8333, 0.3813], ["Si", 0.0, 0.0, 0.3813], ["Si", 0.1667, 0.3333, 0.3813], ["Si", 0.3333, 0.6667, 0.3813], ["Si", 0.3333, 0.1667, 0.3813], ["Si", 0.5, 0.5, 0.3813], ["Si", 0.6667, 0.8333, 0.3813], ["Si", 0.5, 1.0, 0.3813], ["Si", 0.6667, 0.3333, 0.3813], ["Si", 0.8333, 0.6667, 0.3813], ["Si", 0.8333, 0.1667, 0.3813], ["C", 0.1667, 0.6667, 0.3674], ["C", 0.3333, 0.0, 0.3674], ["C", 0.1667, 0.1667, 0.3674], ["C", 0.3333, 0.5, 0.3674], ["C", 0.5, 0.8333, 0.3674], ["C", 0.5, 0.3333, 0.3674], ["C", 0.6667, 0.6667, 0.3674], ["C", 0.8333, 0.0, 0.3674], ["C", 0.6667, 0.1667, 0.3674], ["C", 0.8333, 0.5, 0.3674], ["C", 0.0, 0.8333, 0.3674], ["C", 0.0, 0.3333, 0.3674], ["H", 0.1667, 0.6667, 0.3439], ["H", 0.3333, 0.0, 0.3439], ["H", 0.1667, 0.1667, 0.3439], ["H", 0.3333, 0.5, 0.3439], ["H", 0.5, 0.8333, 0.3439], ["H", 0.5, 0.3333, 0.3439], ["H", 0.6667, 0.6667, 0.3439], ["H", 0.8333, 0.0, 0.3439], ["H", 0.6667, 0.1667, 0.3439], ["H", 0.8333, 0.5, 0.3439], ["H", 0.0, 0.8333, 0.3439], ["H", 0.0, 0.3333, 0.3439], ["Si", 0.994, 0.4958, 0.0], ["Si", 0.1664, 0.8359, 0.9995], ["Si", 0.0032, 0.0006, 0.9998], ["Si", 0.1656, 0.3306, 0.9993], ["Si", 0.3267, 0.6608, 0.0002], ["Si", 0.3367, 0.166, 0.9989], ["Si", 0.4998, 0.5015, 0.0007], ["Si", 0.6681, 0.8305, 0.0028], ["Si", 0.4934, 0.9932, 0.9999], ["Si", 0.6672, 0.3343, 0.0011], ["Si", 0.835, 0.6679, 0.0003], ["Si", 0.8265, 0.1589, 0.9974], ["C", 0.1629, 0.6653, 0.0128], ["C", 0.3321, 0.9989, 0.0142], ["C", 0.1694, 0.167, 0.0131], ["C", 0.3298, 0.4971, 0.0139], ["C", 0.4974, 0.8282, 0.0136], ["C", 0.4998, 0.3338, 0.0134], ["C", 0.6679, 0.6653, 0.0148], ["C", 0.8343, 0.9999, 0.0135], ["C", 0.6635, 0.1623, 0.0127], ["C", 0.8329, 0.5006, 0.0145], ["C", 0.0009, 0.8341, 0.014], ["C", 0.9953, 0.3279, 0.0122], ["Si", 0.1657, 0.6665, 0.055], ["Si", 0.3328, 0.9999, 0.0554], ["Si", 0.1676, 0.1668, 0.0549], ["Si", 0.3323, 0.4991, 0.0553], ["Si", 0.4989, 0.8321, 0.0554], ["Si", 0.4995, 0.3332, 0.0552], ["Si", 0.6672, 0.6662, 0.0558], ["Si", 0.834, 0.0008, 0.0553], ["Si", 0.6664, 0.1656, 0.0549], ["Si", 0.8335, 0.5005, 0.0556], ["Si", 0.0005, 0.8337, 0.0553], ["Si", 0.9984, 0.3315, 0.0547], ["C", 0.1667, 0.5, 0.0691], ["C", 0.3333, 0.8333, 0.0691], ["C", 0.1667, 1.0, 0.0691], ["C", 0.3333, 0.3333, 0.0691], ["C", 0.5, 0.6667, 0.0691], ["C", 0.5, 0.1667, 0.0691], ["C", 0.6667, 0.5, 0.0691], ["C", 0.8333, 0.8333, 0.0691], ["C", 0.6667, 1.0, 0.0691], ["C", 0.8333, 0.3333, 0.0691], ["C", 0.0, 0.6667, 0.0691], ["C", 0.0, 0.1667, 0.0691], ["Si", 0.1667, 0.5, 0.1108], ["Si", 0.3333, 0.8333, 0.1108], ["Si", 0.1667, 1.0, 0.1108], ["Si", 0.3333, 0.3333, 0.1108], ["Si", 0.5, 0.6667, 0.1108], ["Si", 0.5, 0.1667, 0.1108], ["Si", 0.6667, 0.5, 0.1108], ["Si", 0.8333, 0.8333, 0.1108], ["Si", 0.6667, 1.0, 0.1108], ["Si", 0.8333, 0.3333, 0.1108], ["Si", 0.0, 0.6667, 0.1108], ["Si", 0.0, 0.1667, 0.1108], ["C", 0.1667, 0.6667, 0.1246], ["C", 0.3333, 0.0, 0.1246], ["C", 0.1667, 0.1667, 0.1246], ["C", 0.3333, 0.5, 0.1246], ["C", 0.5, 0.8333, 0.1246], ["C", 0.5, 0.3333, 0.1246], ["C", 0.6667, 0.6667, 0.1246], ["C", 0.8333, 0.0, 0.1246], ["C", 0.6667, 0.1667, 0.1246], ["C", 0.8333, 0.5, 0.1246], ["C", 0.0, 0.8333, 0.1246], ["C", 0.0, 0.3333, 0.1246], ["Si", 0.1667, 0.6667, 0.1662], ["Si", 0.3333, 0.0, 0.1662], ["Si", 0.1667, 0.1667, 0.1662], ["Si", 0.3333, 0.5, 0.1662], ["Si", 0.5, 0.8333, 0.1662], ["Si", 0.5, 0.3333, 0.1662], ["Si", 0.6667, 0.6667, 0.1662], ["Si", 0.8333, 0.0, 0.1662], ["Si", 0.6667, 0.1667, 0.1662], ["Si", 0.8333, 0.5, 0.1662], ["Si", 0.0, 0.8333, 0.1662], ["Si", 0.0, 0.3333, 0.1662], ["C", 1.0, 0.5, 0.1799], ["C", 0.1667, 0.8333, 0.1799], ["C", 0.0, 0.0, 0.1799], ["C", 0.1667, 0.3333, 0.1799], ["C", 0.3333, 0.6667, 0.1799], ["C", 0.3333, 0.1667, 0.1799], ["C", 0.5, 0.5, 0.1799], ["C", 0.6667, 0.8333, 0.1799], ["C", 0.5, 1.0, 0.1799], ["C", 0.6667, 0.3333, 0.1799], ["C", 0.8333, 0.6667, 0.1799], ["C", 0.8333, 0.1667, 0.1799], ["Si", 1.0, 0.5, 0.2215], ["Si", 0.1667, 0.8333, 0.2215], ["Si", 0.0, 0.0, 0.2215], ["Si", 0.1667, 0.3333, 0.2215], ["Si", 0.3333, 0.6667, 0.2215], ["Si", 0.3333, 0.1667, 0.2215], ["Si", 0.5, 0.5, 0.2215], ["Si", 0.6667, 0.8333, 0.2215], ["Si", 0.5, 1.0, 0.2215], ["Si", 0.6667, 0.3333, 0.2215], ["Si", 0.8333, 0.6667, 0.2215], ["Si", 0.8333, 0.1667, 0.2215], ["C", 0.1667, 0.6667, 0.2354], ["C", 0.3333, 0.0, 0.2354], ["C", 0.1667, 0.1667, 0.2354], ["C", 0.3333, 0.5, 0.2354], ["C", 0.5, 0.8333, 0.2354], ["C", 0.5, 0.3333, 0.2354], ["C", 0.6667, 0.6667, 0.2354], ["C", 0.8333, 0.0, 0.2354], ["C", 0.6667, 0.1667, 0.2354], ["C", 0.8333, 0.5, 0.2354], ["C", 0.0, 0.8333, 0.2354], ["C", 0.0, 0.3333, 0.2354], ["H", 0.1667, 0.6667, 0.259], ["H", 0.3333, 0.0, 0.259], ["H", 0.1667, 0.1667, 0.259], ["H", 0.3333, 0.5, 0.259], ["H", 0.5, 0.8333, 0.259], ["H", 0.5, 0.3333, 0.259], ["H", 0.6667, 0.6667, 0.259], ["H", 0.8333, 0.0, 0.259], ["H", 0.6667, 0.1667, 0.259], ["H", 0.8333, 0.5, 0.259], ["H", 0.0, 0.8333, 0.259], ["H", 0.0, 0.3333, 0.259], ["Si", 0.6447, 0.5353, 0.7186], ["Hf", 0.5148, 0.9631, 0.726], ["Hf", 0.0739, 0.3617, 0.8682], ["O", 0.3503, 0.159, 0.9629], ["O", 0.0086, 0.0054, 0.9639], ["Hf", 0.9364, 0.8129, 0.7297], ["Si", 0.2787, 0.8853, 0.8559], ["O", 0.6639, 0.5281, 0.8574], ["Hf", 0.8137, 0.0128, 0.6718], ["N", 0.5463, 0.7401, 0.8596], ["O", 0.4559, 0.7085, 0.8009], ["O", 0.6898, 0.044, 0.7587], ["O", 0.5732, 0.1597, 0.9199], ["O", 0.7886, 0.7823, 0.8293], ["Si", 0.8504, 0.0614, 0.7572], ["O", 0.6984, 0.4217, 0.9038], ["O", 0.16, 0.8544, 0.6406], ["N", 0.6373, 0.8335, 0.6434], ["O", 0.1835, 0.1179, 0.8068], ["O", 0.9643, 0.4274, 0.6983], ["O", 0.4718, 0.9711, 0.9644], ["Si", 0.5816, 0.385, 0.6598], ["O", 0.9746, 0.2282, 0.7504], ["O", 0.8584, 0.9458, 0.7359], ["O", 0.4841, 0.2285, 0.6764], ["O", 0.4288, 0.9619, 0.7697], ["O", 0.9159, 0.2362, 0.8365], ["O", 0.1596, 0.326, 0.963], ["O", 0.3124, 0.6476, 0.9633], ["O", 0.1586, 0.3047, 0.6377], ["O", 0.1212, 0.2168, 0.8936], ["Hf", 0.3621, 0.2349, 0.7139], ["Si", 0.9939, 0.8541, 0.6618], ["N", 0.3542, 0.0342, 0.7192], ["Si", 0.712, 0.6675, 0.6616], ["N", 0.6783, 0.2382, 0.846], ["Si", 0.4203, 0.5974, 0.8797], ["Hf", 0.6633, 0.4284, 0.773], ["O", 0.9226, 0.0446, 0.7892], ["Hf", 0.3799, 0.2956, 0.8191], ["O", 0.9701, 0.9954, 0.8577], ["Si", 0.5022, 0.81, 0.8303], ["N", 0.0285, 0.4963, 0.6425], ["O", 0.2967, 0.1484, 0.638], ["Hf", 0.1087, 0.4009, 0.6761], ["N", 0.1425, 0.8965, 0.8426], ["Hf", 0.1227, 0.2347, 0.7774], ["N", 0.3608, 0.9923, 0.8849], ["N", 0.6347, 0.9845, 0.824], ["N", 0.3744, 0.2397, 0.862], ["Hf", 0.1303, 0.5683, 0.9306], ["O", 0.1703, 0.8504, 0.9629], ["O", 0.3466, 0.6866, 0.6384], ["Hf", 0.3305, 0.0028, 0.6706], ["Hf", 0.8585, 0.4104, 0.8253], ["Hf", 0.7725, 0.8787, 0.8749], ["N", 0.4715, 0.2147, 0.7907], ["Hf", 0.5337, 0.2123, 0.8781], ["O", 0.4791, 0.981, 0.6368], ["Hf", 0.7752, 0.312, 0.9328], ["O", 0.5029, 0.5245, 0.9656], ["O", 0.0319, 0.5072, 0.8518], ["N", 0.702, 0.5152, 0.6841], ["O", 0.02, 0.7455, 0.6898], ["N", 0.8113, 0.1354, 0.9565], ["Hf", 0.9827, 0.8153, 0.934], ["Hf", 0.916, 0.5396, 0.6728], ["Hf", 0.358, 0.0179, 0.9359], ["O", 0.0562, 0.6886, 0.9165], ["O", 0.9828, 0.485, 0.9638], ["Si", 0.7455, 0.1197, 0.8469], ["O", 0.8118, 0.7211, 0.8996], ["Si", 0.6975, 0.6086, 0.8254], ["O", 0.3786, 0.5199, 0.7548], ["O", 0.2722, 0.2938, 0.6827], ["N", 0.9939, 0.3642, 0.9121], ["Si", 0.7329, 0.9625, 0.9405], ["O", 0.8209, 0.1474, 0.639], ["N", 0.7732, 0.3226, 0.7852], ["O", 0.2687, 0.5366, 0.7021], ["O", 0.4517, 0.7658, 0.7338], ["O", 0.3483, 0.8064, 0.8386], ["N", 0.5522, 0.5169, 0.8024], ["O", 0.5986, 0.8659, 0.9189], ["O", 0.849, 0.6835, 0.9645], ["Si", 0.4051, 0.6063, 0.7237], ["N", 0.2635, 0.3972, 0.8036], ["Si", 0.4789, 0.8343, 0.6525], ["O", 0.4114, 0.8633, 0.6827], ["Hf", 0.2843, 0.0282, 0.7658], ["O", 0.3253, 0.6264, 0.9072], ["N", 0.8611, 0.6938, 0.64], ["Hf", 0.1759, 0.0659, 0.8746], ["O", 0.8126, 0.5657, 0.8109], ["O", 0.8664, 0.9705, 0.9197], ["N", 0.5519, 0.5142, 0.6426], ["O", 0.5433, 0.6049, 0.7081], ["O", 0.6732, 0.8306, 0.9659], ["Hf", 0.0034, 0.9135, 0.8105], ["Hf", 0.4884, 0.6613, 0.9388], ["O", 0.1559, 0.9977, 0.9167], ["Si", 0.1473, 0.1593, 0.6601], ["N", 0.8304, 0.821, 0.6832], ["Hf", 0.0316, 0.1893, 0.9325], ["N", 0.5445, 0.372, 0.7345], ["O", 0.1434, 0.0142, 0.6819], ["O", 0.6861, 0.3498, 0.6388], ["N", 0.5215, 0.5567, 0.9035], ["N", 0.0046, 0.004, 0.6402], ["O", 0.0155, 0.1777, 0.6817], ["N", 0.0647, 0.8746, 0.7696], ["N", 0.778, 0.6233, 0.7437], ["O", 0.6846, 0.3434, 0.9658], ["Hf", 0.6041, 0.1173, 0.7925], ["O", 0.2318, 0.1825, 0.7491], ["Si", 0.4107, 0.5462, 0.7903], ["Si", 0.6738, 0.555, 0.8932], ["O", 0.6818, 0.0332, 0.6981], ["O", 0.2872, 0.4729, 0.8616], ["O", 0.7607, 0.0616, 0.8786]]}, "definitions": "The barrier for holes is the channel's valence edge less the insulator's, and that for electrons is the insulator's conduction edge less the channel's. By our own rule, the glass's valence edge passes over one filled level for every 20 anions, which in oxides usually puts it 0.2 to 0.7 eV under the highest, and with nitrogen can put it further. Its conduction edge passes over up to as many empty levels that are spread over fewer than ten atoms.", "run_times": ["r²SCAN and HSE06 on the channel's crystal (8 atoms): 8 s on 16 vCPUs (Intel Xeon).", "melt, quench and vibrations of the glass with PET-MAD, 6 runs (110 atoms): 1,594 to 2,235 s each on 4 vCPUs (AMD EPYC).", "r²SCAN relaxation of the glass in the DFT code, 6 runs (110 atoms): 132 to 493 s each on 16 vCPUs (AMD EPYC, Intel Xeon).", "levels of the glass in the DFT code, once with HSE06 and twice with dielectric-dependent PBE0, 6 runs (110 atoms): 408 to 631 s each on 16 vCPUs (AMD EPYC, Intel Xeon).", "melt and quench of the insulator on the channel with PET-MAD, 10 runs (288 atoms): 636 to 1,786 s each on 16 vCPUs (AMD EPYC, Intel Xeon).", "r²SCAN relaxation of the stack in the DFT code, 10 runs (384 atoms): 231 to 625 s each on 16 vCPUs (AMD EPYC, Intel Xeon)."]}